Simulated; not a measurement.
{"formula": "HfZr2Ir2In3", "space_group": "Amm2", "property": "relaxed structure and formation energy", "method": {"name": "r²SCAN", "program": "dft", "known_error": "On alloys and other crystals with few anions or none in our tests, it missed measured formation enthalpies by 0.05 eV per atom and volumes by 1.5% on average. Its competing phases and elements may have used any of our builds. Put on one zero, their energies agreed within 0.13 meV per atom in nine of ten, but about one magnetic run in fifty ended in another state."}, "notes": ["A learned potential took the relaxation's first steps, and DFT finished it. No distortion of lower symmetry was looked for, except any that an order of spins or orbitals brings, so the crystal may be unstable against one.", "The values with spin–orbit coupling rest on a further run, with no atom moved. All the others leave it out.", "The hull is built from a list of measured and predicted phases of these elements, in the same method. Most of those were relaxed by a learned potential and then loosely by DFT, which in a few left the potential's cell as it was.", "In our tests the cohesive energies of 22 transition metals missed by 0.4 eV per atom on average, and a compound carries its elements' errors in proportion.", "The states at the Fermi level are averaged over about 0.1 eV.", "A label such as In1 counts that element's sites, in the structure's order.", "Our list of phases has no other structure of this formula, so none was compared."], "structure": {"cell": {"a": 3.283, "b": 12.987, "c": 7.51}, "sites": [["Hf", "2a", 0, 0, 0], ["Zr", "4d", 0, 0.2109, 0.3654], ["Ir", "4e", 0.5, 0.1653, 0.0756], ["In", "2b", 0.5, 0, 0.3459], ["In", "4e", 0.5, 0.1156, 0.6929]], "relaxed_in": "r²SCAN", "before_relaxation": {"source": "a calculated one from the Open Quantum Materials Database", "space_group": "Amm2", "cell": {"a": 3.295, "b": 13.053, "c": 7.554}, "sites": [["Hf", "2a", 0, 0, 0], ["Zr", "4d", 0, 0.2106, 0.3659], ["Ir", "4e", 0.5, 0.1647, 0.0755], ["In", "2b", 0.5, 0, 0.3459], ["In", "4e", 0.5, 0.1158, 0.693]]}}, "values": {"formation_energy_eV_per_atom": -0.719, "energy_above_hull_meV_per_atom": 0, "cohesive_energy_eV_per_atom": 5.62, "band_gap_eV": 0.0, "states_at_fermi_level_per_eV_per_atom": 0.32, "unenhanced_sommerfeld_coefficient_mJ_per_K2_per_mol_of_atoms": 0.75, "density_g_per_cm3": 11.3, "volume_Å3_per_atom": 20.01, "magnetic_order": "none", "formation_energy_with_spin_orbit_eV_per_atom": -0.718, "band_gap_with_spin_orbit_eV": 0.0, "states_at_fermi_level_with_spin_orbit_per_eV_per_atom": 0.32, "dimensions_of_bonding": 3, "is_polar": true, "nearest_neighbours_Å": {"Hf–Ir": 2.76, "Zr–Ir": 2.79, "Ir–In": 2.95}, "neighbours": {"Hf": "4 Ir at 2.76 Å, 6 In (2 at 3.07 and 4 at 3.20 Å) and 2 Hf at 3.28 Å", "Zr": "4 Ir at 2.79 Å, 6 In (2 at 3.07, 2 at 3.20 and 2 at 3.21 Å) and 2 Zr at 3.28 Å", "Ir": "2 Hf at 2.76 Å, 4 Zr at 2.79 Å, 3 In (2 at 2.95 and 1 at 2.98 Å) and 2 Ir at 3.28 Å", "In1": "2 Ir at 2.95 Å, 4 In (2 at 3.01 and 2 at 3.28 Å), 2 Hf at 3.07 Å and 4 Zr at 3.20 Å", "In2": "2 Ir at 2.95 and 2.98 Å, 4 In (1 at 3.00, 1 at 3.01 and 2 at 3.28 Å), 4 Zr (2 at 3.07 and 2 at 3.21 Å) and 2 Hf at 3.20 Å"}, "shortest_distances_of_other_pairs_Å": {"Hf–Zr": 3.88}, "lowest_mixture_of_other_formulas": [{"formula": "Zr3Ir2In3", "space_group": "P-62m", "share_of_atoms": 0.667, "formation_energy_eV_per_atom": -0.732, "structure_is_from": "OQMD"}, {"formula": "Hf3Ir2In3", "space_group": "P-62m", "share_of_atoms": 0.333, "formation_energy_eV_per_atom": -0.692, "structure_is_from": "OQMD"}], "energy_above_that_mixture_meV_per_atom": 0}, "notes_on_the_results": {"notes": ["The formation energy is relative to hcp Hf, ω-Zr (lower in r²SCAN than its usual form), fcc Ir and tetragonal In.", "No lower state came from starting with parallel spins."]}, "run_times": {"relaxation_and_ground_state": ["The learned potential PET-MAD, first guess at the structure, which DFT may not use (8 atoms): 10 s on 4 vCPUs (AMD EPYC).", "r²SCAN single point, 5 runs (8 atoms): from 17 s (192 k-points, light settings) to 43 s (576 k-points) on 4 vCPUs (AMD EPYC), summing to 2.2 min.", "r²SCAN relaxation, 2 runs (8 atoms): 14 s (240 k-points, 5 steps) and 20 s (576 k-points, 4 steps) on 16 vCPUs (AMD EPYC).", "r²SCAN single point with band energies (8 atoms, 252 k-points, bands at 228 k-points): 15 s on 16 vCPUs (AMD EPYC).", "r²SCAN single point with density of states (8 atoms, 144 k-points, 1,152-point k-mesh for the density of states): 11 s on 16 vCPUs (AMD EPYC).", "r²SCAN+SOC single point with density of states (8 atoms, 144 k-points, 1,152-point k-mesh for the density of states): 36 s on 16 vCPUs (AMD EPYC).", "Together these used 35 vCPU-minutes."]}}